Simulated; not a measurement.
{"formula": "Rb3MnSc2S6", "space_group": "C2/m", "property": "relaxed structure and formation energy", "method": {"name": "r²SCAN", "program": "dft", "known_error": "On compounds other than oxides and halides in our tests, it missed measured formation enthalpies by 0.06 eV per atom and volumes by 1.6% on average. Its competing phases and elements may have used any of our builds. Put on one zero, their energies agreed within 0.13 meV per atom in nine of ten, but about one magnetic run in fifty ended in another state."}, "notes": ["A learned potential took the relaxation's first steps, and DFT finished it. No distortion of lower symmetry was looked for, except any that an order of spins or orbitals brings, so the crystal may be unstable against one.", "The hull is built from a list of measured and predicted phases of these elements, in the same method. Most of those were relaxed by a learned potential and then loosely by DFT, which in a few left the potential's cell as it was.", "In our tests the cohesive energies of 22 transition metals missed by 0.4 eV per atom on average, and a compound carries its elements' errors in proportion.", "A label such as Rb1 counts that element's sites, in the structure's order.", "Our list of phases has no other structure of this formula, so none was compared.", "Its gap is called direct or indirect in the zone of the magnetic cell, which is twice as large as the crystal's primitive cell and folds its bands.", "r²SCAN can choose the wrong magnetic order, or give one to a crystal that really has none."], "caution": "Some of these results are doubtful; see the notes after them.", "structure": {"cell": {"a": 6.752, "b": 11.217, "c": 7.916, "beta": 107.38}, "sites": [["Rb", "2a", 0, 0, 0], ["Rb", "4g", 0, 0.3283, 0], ["Mn", "2d", 0, 0.5, 0.5], ["Sc", "4h", 0, 0.1628, 0.5], ["S", "4i", 0.2216, 0, 0.6936], ["S", "8j", 0.2144, 0.3416, 0.6741]], "relaxed_in": "r²SCAN", "before_relaxation": {"source": "a calculated one from the Alexandria database", "space_group": "C2/m", "cell": {"a": 6.798, "b": 11.264, "c": 7.931, "beta": 107.53}, "sites": [["Rb", "2a", 0, 0, 0], ["Rb", "4g", 0, 0.3288, 0], ["Mn", "2d", 0, 0.5, 0.5], ["Sc", "4h", 0, 0.1626, 0.5], ["S", "4i", 0.2206, 0, 0.6939], ["S", "8j", 0.2132, 0.3423, 0.6729]]}}, "values": {"formation_energy_eV_per_atom": -1.668, "energy_above_hull_meV_per_atom": 58, "cohesive_energy_eV_per_atom": 4.27, "band_gap_eV": 0.72, "gap_is_direct": false, "least_direct_gap_eV": 0.75, "density_g_per_cm3": 3.45, "volume_Å3_per_atom": 23.84, "magnetic_order": "antiferromagnetic", "kind_of_order_is_decided_in_this_method": false, "net_moment_μB_per_formula_unit": 0.0, "dimensions_of_bonding": 3, "is_polar": false, "nearest_neighbours_Å": {"Mn–S": 2.44, "Sc–S": 2.56, "Rb–S": 3.21}, "neighbours": {"Rb1": "6 S (2 at 3.21 and 4 at 3.25 Å)", "Rb2": "6 S (2 at 3.22 and 4 at 3.32 Å)", "Mn": "6 S (4 at 2.44 and 2 at 2.76 Å) [MnS₆ octahedron, uneven bonds, angles 86 to 94°]", "Sc": "6 S (2 at 2.56, 2 at 2.61 and 2 at 2.68 Å) [ScS₆ octahedron, angles 80 to 96°]", "S1": "2 Sc at 2.56 Å, 1 Mn at 2.76 Å and 3 Rb (1 at 3.21 and 2 at 3.22 Å)", "S2": "1 Mn at 2.44 Å, 2 Sc at 2.61 and 2.68 Å and 3 Rb (1 at 3.25 and 2 at 3.32 Å)"}, "shortest_distances_of_other_pairs_Å": {"Sc–Sc": 3.65, "Rb–Rb": 3.68, "Mn–Sc": 3.78}, "lowest_mixture_of_other_formulas": [{"formula": "RbScS2", "space_group": "R-3m", "share_of_atoms": 0.667, "formation_energy_eV_per_atom": -1.994}, {"formula": "Rb2Mn3S4", "space_group": "Ibam", "share_of_atoms": 0.25, "formation_energy_eV_per_atom": -1.313, "structure_is_from": "the Materials Project"}, {"formula": "Rb2S5", "space_group": "P2_12_12_1", "share_of_atoms": 0.049, "formation_energy_eV_per_atom": -0.722, "structure_is_from": "the Materials Project"}, {"formula": "Rb2S3", "space_group": "Cmc2_1", "share_of_atoms": 0.035, "formation_energy_eV_per_atom": -0.955, "structure_is_from": "the Materials Project"}], "energy_above_that_mixture_meV_per_atom": 58}, "notes_on_the_results": {"notes": ["Through its 6 S, Mn shares edges with 6 Sc. Through its 6 S, Sc shares edges with 3 Mn and 3 Sc. That count leaves out Rb.", "The formation energy is relative to bcc Rb, antiferromagnetic δ-Mn (lower in r²SCAN than its usual form), hcp Sc (ferromagnetic in r²SCAN, unlike the real metal; the moments lower that metal by about 40 meV per Sc atom) and orthorhombic S₈.", "The magnetic order is undecided, since the lowest states are too close to rank with confidence.", "The gap depends on the order: in r²SCAN and on the same k-points, another state, with a net moment of 4.0 μB per formula unit, has a gap that is 0.09 eV narrower.", "Without a U, the gap in r²SCAN of a compound with moments on an open d shell can be several times too narrow."]}, "run_times": {"relaxation_and_ground_state": ["The learned potential PET-OMat, first guess at the structure, which DFT may not use (12 atoms): 8 s on 4 vCPUs (AMD EPYC).", "r²SCAN single point, 3 runs (12 atoms, spin-polarised): from 17 s (63 k-points, light settings) to 18 s (80 k-points, light settings) on 4 vCPUs (Intel Xeon), summing to 53 s.", "r²SCAN single point, 11 runs (spin-polarised): from 8 s (12 atoms, 90 k-points, light settings) to 51 s (24 atoms, 90 k-points) on 16 vCPUs (Intel Xeon), summing to 3.2 min.", "r²SCAN relaxation (12 atoms, 63 k-points, spin-polarised, 6 steps): 14 s on 16 vCPUs (Intel Xeon).", "r²SCAN single point with band energies, 2 runs (24 atoms, 90 k-points, spin-polarised): 48 s (bands at 60 k-points) and 82 s (bands at 150 k-points) on 16 vCPUs (Intel Xeon).", "Together these used 94 vCPU-minutes."]}}